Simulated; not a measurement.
{"step": "Rh(CH2CHCHCH2)(Cp)* + O* → Rh(cyclo[CCHCHCHCH])(CH2CHCHCH2)* + OH*", "covered_by": "O*, 16 in the cell, or 10.2 a nm²", "abbreviations": {"Cp": "cyclopentadienyl, C5H5"}, "face": "Rh(111)", "about": "Part of a network of reactions for the thermal atomic layer deposition of Rh on itself. The slab was cut from the crystal at rev-vdW-DF2's lattice (a = 3.811 Å), and is 6.6 Å thick, with its lowest 50% of atoms held. In rev-vdW-DF2's tests of this slab with Cl, CO and an adatom, a finer k-mesh than the energies' moved an energy of adsorption by up to 0.01 eV (0.6%), a wider cell (where the site was the same) by 0.04 eV (2.1%), and more held layers by 0.06 eV (3.0%), where the percentages are of those energies' mean size. The clean slab has no moment in rev-vdW-DF2, but r²SCAN+rVV10 has a magnetic state that is 3 meV an atom lower, which isn't used.", "method": "Plane-wave PAW DFT in our DFT code. rev-vdW-DF2 made the structures and vibrations, from starts that learned potentials proposed, and r²SCAN+rVV10, optB88-vdW and RPBE are single points on those structures. optB88-vdW is close kin to rev-vdW-DF2, so their agreement shows little. RPBE has no dispersion, so it binds large fragments too weakly, to the slab and to each other. A star marks what is adsorbed. Energies are electronic, with no zero-point energy unless they say so. PET-MAD ran with D3 dispersion. The slab is Rh100, with its lowest 50 atoms held, in a cell of 1.57 nm² by 27.5 Å, with a dipole correction. Its k-mesh is 2×2 shifted for structures and 3×3 for energies, which are extrapolated from a Gaussian smearing of 0.2 eV. Each energy had a search for lower electronic states. rev-vdW-DF2's also tested for a magnet, and the other methods have spin only where it found one. In a bond or a structure the slab's atoms are marked (s) and the layer's (l), and z is from the slab's highest atom under the layer alone. Atoms count as bonded within 1.22 times the sum of their covalent radii plus 0.1 Å, and hollows of different stacking aren't told apart. Wavenumbers are with the slab held still, so by the reduced mass the stretch of a bond to one of its atoms is too low, by up to about half where that atom is much the lighter. The layer is held still too, so the stretch of a heavy atom's bond to one of its light atoms can be several times too low. The layer's copies are spectators, and whatever the equation names is added to them. Every structure has that same count, which stay whole on the slab but are arranged anew, and its energy is taken against the layer alone, as its own search arranged it, which needn't be the lowest way. What is added can squeeze the spectators into the rest of a small cell, which can cost more than on a wide face at this coverage. Only a metal atom that is added, bare or in a complex, may bond to spectators, and not if one of its ligands is their like. Any other bond to one counts as another species, and so as another step. Whether such a layer would form, or last at a process's temperature, isn't tested here. Each reactant and product is at its lowest found, in a cell of its own with the whole layer. But Rh(CH2CHCHCH2)(Cp)* was sought by landing the free molecule, so a lower form may lie behind a barrier. A path may pass through such a form, and the values still count from the given one.", "the_layer_alone_in_rev-vdW-DF2": {"copies_by_their_bonds": {"O to 3 Rh": 16}}, "search": "The learned potential PET-MAD began 18 scans and 40 guesses with the bonds half made, tried tops in 112 further arrangements of the spectators, and refined the lowest. A further search put DFT's top on the clean face among the spectators. DFT tried only the lowest few paths, and a lower one may exist. Moves between sites, of the spectators too, are taken to be faster than the step.", "known_errors": ["Against 15 barriers of small molecules on Ru, Rh, Ir and NiAl, derived from measurements (three are those of functionals that match molecular beams, one of them RPBE), the mean absolute error was 0.41 eV (46% of the mean size) in rev-vdW-DF2, 0.50 (55%) in r²SCAN+rVV10, 0.35 (39%) in optB88-vdW and 0.16 (18%) in RPBE. On average rev-vdW-DF2 put the 7 from the gas 0.56 eV (77%) too low, the 5 splittings on the surface 0.29 eV (31%) too low and the 3 recombinations 0.28 eV (22%) too high. In rev-vdW-DF2, 29 differences between them of over 0.2 eV (0.87 on average) were 58% off, and 86% had the right sign. So rev-vdW-DF2 missed our pass mark (0.2 eV and 25%, with differences under 50% off and 85% right in sign). RPBE met it. Trends between faces are barely tested. No measured case had a halogen, a precursor or a large ligand, or was on Mo or a silicide.", "In all 26 whole reactions that were checked against tabulated enthalpies (of metal halides, carbonyls and RuO₄), all four methods put the way from the gaseous precursor to the film too far uphill, by a mean 1.6 to 1.9 eV a molecule (47% to 57% of the mean size). Their spread doesn't show this error, and how it's shared among the steps is unknown.", "That check is of clean faces. Among spectators only two values were checked, water's binding among O on Ru and CO's barrier to burning among O on Rh (with 0.44 of a layer, against the measured 0.5), and the mean absolute error was 0.18 eV (20% of the mean size) in rev-vdW-DF2, 0.33 (37%) in r²SCAN+rVV10, 0.18 (21%) in optB88-vdW and 0.27 (30%) in RPBE. These are too few for a pass.", "A lower arrangement may exist. A fragment that is no step's reactant has seldom had such a start.", "Of 161 random states and tops on covered faces, a search twice as long from another seed found one lower by over 0.1 eV for 29 (18%), by 1.12 eV at most, and only a higher one for 25. It found one for 1 of the 2 that had none.", "In 14 random cases with no spin in the narrower cells, VASP's r²SCAN+rVV10 gave the saddles' heights over their two ends within 0.008 eV of this program's on average (1.0% of their mean size), and 0.04 eV at worst."], "outcome": "The top is a saddle that was converged on DFT's forces, with a negative curvature along its mode. DFT relaxations from its two sides gave the structures before and after it. Those could stop at 0.05 eV/Å, so either may be a shelf and no true minimum.", "top_above_the_reactants_eV": {"covered": {"rev-vdW-DF2": 1.61, "r²SCAN+rVV10": 2.2, "optB88-vdW": 1.5, "RPBE": 0.41, "range": "1.79 eV, 125% of their mean size (0.70 eV without RPBE)"}, "clean": {"rev-vdW-DF2": 1.28, "r²SCAN+rVV10": 1.39, "optB88-vdW": 1.28, "RPBE": 1.4}}, "rise_of_the_top_from_the_clean_face_eV": {"rev-vdW-DF2": 2.5, "r²SCAN+rVV10": 2.5, "optB88-vdW": 2.36, "RPBE": 2.01, "range": "0.49 eV, 21% of their mean size (0.14 eV without RPBE)", "signs": "agree"}, "rates": {"about": "By transition-state theory, at kT/h over the highest in free energy of the top and the two sides, with no tunnelling, diffusion or count of equivalent paths. Where two fragments meet, a constant is per site, and is to be multiplied by both coverages. The adsorbate's atoms vibrate harmonically on a rigid slab, with imaginary modes and those under 50 cm⁻¹ raised to that, which understates the entropy of what is loosely bound. They leave out the layer's own vibrations and the entropy of its arrangements. The products apart have no energy here, so no rise to them is counted.", "°C": [200, 300, 400], "forward": {"rev-vdW-DF2_zero_point_change_to_the_top_eV": -0.12, "rev-vdW-DF2_prefactor_over_the_top_at_300_°C_per_s": "4.9e+13", "log10_rate_constant_per_s": {"rev-vdW-DF2": [-2.3, 0.6, 2.6], "r²SCAN+rVV10": [-8.6, -4.7, -1.9], "optB88-vdW": [-1.2, 1.5, 3.4], "RPBE": [10.4, 11.1, 11.5], "range": [19.0, 15.8, 13.4], "range_without_RPBE": [7.4, 6.2, 5.3]}}}, "in_rev-vdW-DF2": {"apart": {"Rh(CH2CHCHCH2)(Cp)*": "Rh to 3 Rh; C to 1 Rh (×5); Rh to a spectator's O", "O*": "O to 3 Rh"}, "along_the_path": {"before": {"eV_against_the_top_on_the_structures_mesh": -0.39, "parting_C12–H13_Å": 1.12, "forming_H13–O22_Å": 1.74, "bonded": "C to 1 Rh; O to 3 Rh"}, "top": {"eV_against_the_top_on_the_structures_mesh": 0.0, "parting_C12–H13_Å": 1.67, "forming_H13–O22_Å": 1.5, "bonded": "C to 1 Rh; O to 3 Rh"}, "after": {"eV_against_the_top_on_the_structures_mesh": -0.28, "parting_C12–H13_Å": 2.44, "forming_H13–O22_Å": 1.08, "bonded": "C to 1 Rh; O to 3 Rh"}}, "at_the_top": {"bonds_to_the_slab_Å": {"C12–Rh(s)": [2.08], "O22–Rh(s)": [1.99, 1.99, 2.0]}, "own_bonds_Å": {"Rh1–C2": 2.17, "Rh1–C5": 2.14, "C2–C5": 1.42, "Rh1–C7": 2.14, "C5–C7": 1.44, "Rh1–C9": 2.17, "C7–C9": 1.42, "Rh1–C12": 2.2, "Rh1–H13": 1.7, "Rh1–C14": 2.19, "C12–C14": 1.46, "Rh1–C16": 2.27, "C14–C16": 1.42, "Rh1–C18": 2.27, "C16–C18": 1.43, "Rh1–C20": 2.19, "C12–C20": 1.46, "C18–C20": 1.42}, "bader_charge_e": -0.13, "bader_charges_e": {"Rh1": 0.51, "C2": -0.09, "C5": -0.07, "C7": -0.07, "C9": -0.09, "C12": -0.16, "C14": -0.08, "C16": -0.07, "C18": -0.07, "C20": -0.08, "O22": -0.77}, "work_function_eV": {"the_layer_alone": 6.56, "with_it": 4.79}, "wavenumbers_cm-1": "819i 34 43 50 91 93 140 142 198 211 296 338 362 372 377 382 436 446 460 472 476 571 625 647 761 776 787 789 811 816 849 896 898 907 914 923 957 959 996 1028 1033 1041 1048 1100 1150 1168 1201 1267 1268 1330 1367 1383 1391 1413 1466 1471 3041 3042 3071 3085 3123 3124 3133 3138 3145 3153", "to_the_nearest_spectators_Å": ["C12–O(l) 2.49", "H21–O(l) 2.53", "H15–O(l) 2.57"], "structure_Å": "Rh1 0.00 0.00 3.92; C2 1.41 -1.64 4.06; H3 1.08 -2.39 3.34; H4 2.47 -1.40 4.00; C5 0.74 -1.46 5.30; H6 1.26 -1.13 6.20; C7 -0.70 -1.48 5.29; H8 -1.24 -1.17 6.19; C9 -1.36 -1.69 4.05; H10 -1.00 -2.43 3.33; H11 -2.42 -1.48 3.98; C12 -0.02 1.40 2.22; H13 0.00 -0.27 2.24; C14 1.13 1.68 3.08; H15 2.17 1.58 2.78; C16 0.68 2.13 4.35; H17 1.31 2.42 5.18; C18 -0.75 2.10 4.35; H19 -1.41 2.37 5.17; C20 -1.18 1.64 3.07; H21 -2.22 1.50 2.77; O22 -0.01 -1.17 1.04; Rh(s) 0.00 1.78 0.18; Rh(s) 1.37 -0.40 -0.17; Rh(s) -0.02 -2.84 -0.07; Rh(s) -1.37 -0.42 -0.19; O(l) 0.01 3.60 1.05; O(l) -4.01 1.05 1.04; O(l) 4.00 1.12 1.03"}}, "notes": ["Some of the clean face's values are from a cell of another width.", "The two faces' tops are bound in unlike ways, so their difference includes a change of path."], "doubts": ["Some of these results are doubtful; see the notes after them."], "notes_on_the_results": {"doubts": ["Rh(CH2CHCHCH2)(Cp)* has a ring that lies on the surface, and holds its Rh by only one carbon, so it's well on the way to splitting.", "Rh(CH2CHCHCH2)(Cp)* on the clean face has a ring that lies on the slab, and holds its Rh by only one carbon, so it's well on the way to splitting.", "In rev-vdW-DF2 2 of 5 starts of Rh(CH2CHCHCH2)(Cp)* on the clean face didn't stay as they were. The lowest of those became Rh(CH2CHCHCH2)* + (Cp)*, 0.44 eV below the given state, which may be short-lived."]}, "run_times": ["a search for a fragment's layers with the learned potential PET-MAD (133 atoms): 1,316 s on 16 vCPUs (AMD EPYC).", "anneals by molecular dynamics, and relaxations with a learned potential, and not DFT (116 atoms): 147 s on one shared H100.", "relaxations with a learned potential, and not DFT (116 atoms): 1 s on one shared H100.", "rev-vdW-DF2 relaxation of a slab in our DFT code, 4 runs (116 atoms): 80 to 96 s each on 16 vCPUs (AMD EPYC).", "rev-vdW-DF2 single point on a slab in our DFT code, with a search for lower electronic states, 4 runs (116 to 138 atoms): 58 to 1,150 s each on 16 vCPUs (AMD EPYC).", "a search for a fragment's poses with the learned potential PET-MAD (121 atoms): 1,165 s on 16 vCPUs (AMD EPYC).", "a search for a step's saddles with the learned potential PET-MAD, 3 runs (122 to 138 atoms): 1,974 to 2,868 s each on 16 vCPUs (AMD EPYC, Intel Xeon).", "a search for a fragment's poses among spectators with the learned potential PET-MAD (137 atoms): 1,156 s on 16 vCPUs (AMD EPYC).", "rev-vdW-DF2 search for a saddle and its ends in our DFT code, with the learned potential PET-MAD choosing the steps, 3 runs (138 atoms): 1,013 to 3,422 s each on 16 vCPUs (AMD EPYC, Intel Xeon).", "r²SCAN+rVV10 single point on a slab in our DFT code, with a search for lower electronic states, 2 runs (116 to 138 atoms): 471 to 560 s each on 16 vCPUs (AMD EPYC).", "optB88-vdW single point on a slab in our DFT code, with a search for lower electronic states, 2 runs (116 to 138 atoms): 154 to 247 s each on 16 vCPUs (AMD EPYC, Intel Xeon).", "RPBE single point on a slab in our DFT code, with a search for lower electronic states, 2 runs (116 to 138 atoms): 140 to 178 s each on 16 vCPUs (AMD EPYC, Intel Xeon).", "rev-vdW-DF2 force constants of an adsorbate by finite differences in our DFT code, 4 runs (138 atoms): 1,382 to 5,204 s each on 16 vCPUs (AMD EPYC, Intel Xeon)."]}